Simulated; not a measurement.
{"formula": "LiBaInF6", "space_group": "P-31c", "property": "band gap", "method": {"name": "HSE06, without phonons or spin–orbit coupling, but for the values that name the coupling", "program": "dft"}, "values": {"band_gap_eV": 7.74, "gap_type": "direct", "valence_top_at": "Γ", "conduction_bottom_at": "Γ", "least_direct_gap_eV": 7.74, "band_gap_with_spin_orbit_eV": 7.73}, "structure": {"cell": {"a": 5.411, "c": 11.264}, "sites": [["Li", "2c", "1/3", "2/3", 0.25], ["Ba", "2b", 0, 0, 0], ["In", "2d", "2/3", "1/3", 0.25], ["F", "12i", 0.0042, 0.3767, 0.1467]], "relaxed_in": "r²SCAN", "starting_structure": "a calculated one from the Alexandria database"}, "ground_state": {"method": "r²SCAN", "program": "dft", "energy_above_hull_meV_per_atom": 42, "band_gap_eV": 6.4, "magnetic_order": "none"}, "notes_on_the_results": {"notes": ["The gap with spin–orbit coupling is HSE06's, less the 0.01 eV that the coupling takes from the gap in r²SCAN on this structure."], "on_the_method": {"known_error": "In our tests on 19 halides to which it gave over 6 eV, HSE06 was 2 eV narrower than the measured gap on average."}}, "run_times": {"this_property": ["HSE06 single point with band energies (18 atoms, 32 k-points, bands at 1 k-point): 11 s on 16 vCPUs (AMD EPYC).", "r²SCAN+SOC single point with band energies (18 atoms, 48 k-points, with a search for the band edges over many further k-points): 15 s on 16 vCPUs (AMD EPYC).", "Together these used 6.9 vCPU-minutes.", "Of these, the runs added for a study of the band edges with spin–orbit coupling (methods run: r²SCAN+SOC) used 4.0 vCPU-minutes.", "A calculation may also rest on runs that weren't added for it."]}}